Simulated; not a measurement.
{"formula": "CuInO2", "space_group": "P6_3/mmc", "property": "point defect", "of": {"defect": "Sn on In's site"}, "method": {"name": "DD-RSH-CAM supercell at one k-point, with the atoms held where r²SCAN left them after a search in PBEsol, and corrected for its size", "program": "VASP 6.6.1, with our DFT code for the band gap and the permittivities, and pydefect 0.10.1 for the correction", "known_error": "Seventeen donors' levels were 0.19 eV from measured ones on average, but the six deeper than 0.1 eV were 0.4 off and the worst 1.7."}, "notes": ["Charges from +1 to −1 were calculated, in a supercell of 72 atoms whose images lie 9.9 Å apart. There, at one mean-value k-point, away from Γ, VASP relaxed nine defect structures with PBEsol, and then, with r²SCAN, the best at each charge that the defect held. A relaxation stops, often at its first step in the second functional, once it is predicted to gain under 4 meV more in the first or 8 meV in the second, and that gain is counted. One that runs out of steps may have up to 50 meV left. The size correction (after Kumagai and Oba) uses a static permittivity of 6.7 to 9.0 by axis.", "The remaining notes are on the crystal's structure and ground state.", "r²SCAN binds monovalent Cu in oxides too weakly against divalent Cu and the metal, by about 0.1 eV for each Cu atom in our test against measurement. So it makes Cu₂O unstable against CuO and Cu, though the real one is stable.", "r²SCAN puts Cu's and Ag's filled d levels too high, so such a compound's gap is typically 0.8 to 1.5 eV too narrow, and can close."], "caution": "Some of these results are doubtful; see the notes after them.", "structure": {"cell": {"a": 3.307, "c": 11.545}, "sites": [["Cu", "2c", "1/3", "2/3", 0.25], ["In", "2a", 0, 0, 0], ["O", "4f", "1/3", "2/3", 0.0916]], "relaxed_in": "r²SCAN", "starting_structure": "a calculated one from the Open Quantum Materials Database"}, "values": {"stable_charges": null, "transition_levels": null}, "ground_state": {"method": "r²SCAN", "program": "our DFT code", "energy_above_hull_meV_per_atom": 21, "magnetic_order": "none"}, "notes_on_the_results": {"notes": ["VASP then ran DD-RSH-CAM on two of the defect's structures and on the perfect cell, with the atoms held. Those are the states that were stable in r²SCAN or might become so, and the hybrid hasn't tested any other charge. The valence-band top is the perfect cell's highest level, moved by r²SCAN's step from its k-point to the true top, and the gap of 2.5 eV is DD-RSH-CAM's by our DFT code. DD-RSH-CAM's share of exact exchange falls from 100% at short range to 20% at long range, which is the inverse of the crystal's electronic permittivity, and is half way between at 0.4 Å. In our tests DD-RSH-CAM gives Cu₂O its measured gap, but makes those of CuCl, CuBr and CuI 0.5 to 0.8 eV too wide.", "Its levels in DD-RSH-CAM aren't settled, since at a charge of 0 a carrier has a wide orbital, which in so small a cell gains up to 0.4 eV too much by exchange with itself.", "Counting from the valence-band top, the study from r²SCAN's energies, in HSE06's gap of 1.7 eV, has (+1/0) shallow, about 0.1 eV from the conduction-band bottom by a hydrogen-like model.", "These further numbers aren't settled. By DD-RSH-CAM's own states, at +1 and 0, (+1/0) lies 0.24 eV below the conduction-band bottom. The energy of so spread an electron depends on the cell. At its one k-point, the perfect crystal's lowest empty level lies 0.59 eV above the conduction-band bottom, and the electron gains up to 0.36 eV by exchange with itself."]}, "run_times": {"this_property": ["Our DFT code, r²SCAN DFPT permittivity and Born charges with their ground state (8 atoms, 300 k-points, further k-points of its own for the field's response): 20 s on 16 vCPUs (AMD EPYC).", "Our DFT code, RPA@r²SCAN dielectric matrix at one q-point with its ground state (8 atoms, 9 k-points, 982 empty bands, 150 eV screening cutoff): 11 s on 16 vCPUs (AMD EPYC).", "Our DFT code, DD-RSH-CAM single point (8 atoms, 192 k-points): 27 s on 16 vCPUs (AMD EPYC).", "Our DFT code, DD-RSH-CAM's screened stand-in single point with band energies (8 atoms, 192 k-points, bands at 2 k-points): 37 s on 16 vCPUs (AMD EPYC).", "Our DFT code, r²SCAN single point (8 atoms, 98 k-points): 5 s on 4 vCPUs (AMD EPYC).", "Our DFT code, HSE06 single point with band energies (8 atoms, 192 k-points, bands at 2 k-points): 37 s on 16 vCPUs (AMD EPYC).", "Our DFT code, r²SCAN single point with band energies (8 atoms, 243 k-points, bands at 4 k-points): 5 s on 4 vCPUs (AMD EPYC).", "Our DFT code, r²SCAN DFPT Γ-point phonons, permittivity and Born charges with their ground state (8 atoms, 300 k-points, further k-points of its own for the field's response): 36 s on 16 vCPUs (AMD EPYC).", "pydefect, finite-size charge corrections, 9 runs: 2 to 3 s each on 4 vCPUs, summing to 22 s.", "Its runs, timed or not, include those on the perfect crystal, and the semilocal search for the defect's structures."]}}